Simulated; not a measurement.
{"formula": "Cs2Sr2PuO6", "space_group": "C2/m", "property": "orbital make-up of the electronic states", "method": {"name": "r²SCAN+U (U = 1 eV on Pu), with Löwdin's projections of the states", "program": "dft", "known_error": "We haven't tested it with a U on an f shell, and without a U another choice of orbitals often changes a share by 10 to 60% of itself, and typically moves a centre by 0.1 eV, or by 0.3 for an early metal's d and 0.7 for a metal's p."}, "notes": ["The DFT code projects the states on free atoms' orbitals, made orthogonal by Löwdin's method, and our own script averages over energy, so counts and shares are approximate.", "A shell's centre is the mean energy of the middle 80% of its filled states, over all its element's atoms, and its marks are the means around their 10% and 90% points. Its count includes its share of the bonds, so a formally empty shell has one too.", "What a shell has below the lowest energy that is counted, as in the 2s bands of N, O and F, is left out, so its count can be short.", "Energies are from the valence-band top, and states are counted down to −12 eV, or −17 for Cs 5p. A shell may have gaps between its marks, so its centre is a mean and needn't be a level. Weight in a distant band can pull a mark far out, and the centre too.", "The U lowers the filled states of the shell that it acts on and raises the empty ones, so these figures depend on its size.", "In reality the 5f states of Pu are much changed by spin–orbit coupling and by correlation, which are left out, so their figures are only a rough guide.", "The shares of the highest filled and the lowest empty state are means over any states that are degenerate with them. Those within 0.3 eV can differ, since a flatter band nearby can outweigh that state.", "The rest of the states lies in shells that aren't named, such as most elements' outer s, or in no orbital, as between the atoms. Most metals' empty p shells aren't projected on, so their neighbours' counts and shares take in part of that weight.", "The empty d shell of Sr is projected on for the shares, and not for the counts.", "The empty d shell of Cs isn't projected on, so the other atoms' shares take in part of that weight.", "The d shells of Sr and Pu are wide enough to take in part of the neighbours' states, so their weight in the filled states can be too high.", "These states are calculated without spin–orbit coupling, which would split Cs 5p.", "The remaining notes are on the crystal's structure and ground state.", "r²SCAN+U can choose the wrong magnetic order, or give one to a crystal that really has none."], "caution": "The crystal's structure or ground state is in some doubt; see the notes after the results.", "structure": {"cell": {"a": 6.344, "b": 10.733, "c": 7.215, "beta": 106.95}, "sites": [["Cs", "4g", 0, 0.1702, 0], ["Sr", "4h", 0, 0.3367, 0.5], ["Pu", "2c", 0, 0, 0.5], ["O", "4i", 0.2206, 0, 0.3332], ["O", "8j", 0.1907, 0.1437, 0.6598]], "relaxed_in": "r²SCAN+U (U = 1 eV on Pu)", "starting_structure": "a calculated one from the Alexandria database"}, "values": {"filled_shells": {"Cs 5p": {"electrons_per_atom": 5.9, "centre_eV": -8.39, "lower_mark_eV": -9.2, "upper_mark_eV": -7.6}, "Pu 6d": {"electrons_per_atom": 1.6, "centre_eV": -3.18, "lower_mark_eV": -4.1, "upper_mark_eV": -2.7}, "Pu 5f": {"electrons_per_atom": 4.7, "centre_eV": -1.95, "lower_mark_eV": -2.8, "upper_mark_eV": -0.4}, "O 2p": {"electrons_per_atom": 4.9, "centre_eV": -2.18, "lower_mark_eV": -3.3, "upper_mark_eV": -1.1}}, "shares_within_0.3_eV_of_the_valence_band_top_percent": {"Pu 5f": 53, "O 2p": 41, "Sr 4d": 2, "the rest": 4}, "shares_within_0.3_eV_of_the_conduction_band_bottom_percent": {"Pu 5f": 78, "O 2p": 17, "Sr 4d": 2, "the rest": 3}, "shares_of_the_highest_filled_state_percent": {"Pu 5f": 51, "O 2p": 45, "Sr 4d": 1, "the rest": 3}, "shares_of_the_lowest_empty_state_percent": {"Pu 5f": 79, "O 2p": 13, "Sr 4d": 2, "the rest": 5}, "other_spins_edge_below_the_valence_band_top_eV": 0.96, "other_spins_edge_above_the_conduction_band_bottom_eV": 0.74, "top_and_bottom_have_opposite_spins": false}, "ground_state": {"method": "r²SCAN+U", "program": "dft", "energy_above_hull_meV_per_atom": 32, "magnetic_order": "ferromagnetic", "kind_of_order_is_decided_in_this_method": false}, "notes_on_the_results": {"notes": ["The highest energy at which Cs 5p holds most of the states is −7.61 eV, and the next band begins 3.95 eV above that.", "The remaining notes are on the crystal's structure and ground state.", "The ground state's moments on plutonium are the spins alone, without the orbital moments that spin–orbit coupling brings. The real moments on plutonium, and their order, may be quite different, or they may vanish.", "The magnetic order is undecided, since the lowest states are too close to rank with confidence.", "The electrons with a U may settle in several states, and this is the lowest that a search found in this cell."]}, "run_times": {"this_property": ["r²SCAN+U single point with density of states, 2 runs (11 atoms, 100 k-points, 968-point k-mesh for the density of states, spin-polarised): 2.4 to 3.0 min each on 16 vCPUs (Intel Xeon).", "Of these, the runs added for the analysis of the shells (methods run: r²SCAN+U) used 49 vCPU-minutes.", "Of these, the runs added for the analysis of the band edges (methods run: r²SCAN+U) used 38 vCPU-minutes.", "A calculation may also rest on runs that weren't added for it."]}}